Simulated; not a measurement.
{"material": "V₂H on BAs(001)", "family": "metallic compounds on III–V and II–VI semiconductors", "design": {"semiconductor": "BAs", "face": "(001)", "contact": "V2H"}, "name": "V₂H on BAs(001)", "semiconductor": "BAs", "semiconductor_face": "(001)", "contact": "V2H", "contact_structure": "relaxed from COD 2300580", "contact_space_group": "C2/m", "spin": "none, so any magnetic order is left out", "terminating_element": null, "segregated_element": null, "method": "Periodic cells of alternating semiconductor and contact, each with two interfaces and its own orientation of the contact, which takes the strain. The learned potential PET-MAD chose each cell's endings and arrangement. Our DFT code then relaxed all but the semiconductor's middle in r²SCAN (PAW, 480 eV). That build's own runs of the bulk crystals set its energies and levels against tables of the crystals' lattices, energies of formation and HSE06 band edges. Those tables and the comparison with measurements were made beforehand, with older builds of our DFT code. The potential searched cell 1 twice, on slabs with 6 and with 12 Å of the contact, and the first structure was kept unless the second was over 0.02 J/m² lower by that potential. A barrier joins r²SCAN's Fermi level to the bulk's HSE06 band edges through the electrostatic potential in that middle, with spin–orbit coupling in the valence edge. It and the interface energy are means of the cell's two interfaces. The interface energy is against the bulk semiconductor and the strained contact, whose strain energy is the learned potential's, at the chemical potentials given, which are in the middle of any range that is left free, and against the pure element for any added atoms. That with no reservoir has each cell at the potentials that favour it least, of those that the two crystals allow. A relaxation has settled once its forces are under 0.12 eV/Å and the next step promises under 0.03 eV, or once they are under 0.35 eV/Å and two steps have gained under 0.03 eV.", "check_against_measurements": {"summary": "This method failed its comparison with measurements on such contacts. Against 47 published barriers of cleanly laid contacts on III–V crystals, nearly all pure metals and two on an antimony-covered face, it was 0.30 eV off (root mean square), and 0.19 eV too low on average. The difference between two contacts on one crystal was 0.22 eV off, which is worse than the 0.17 eV of predicting none, though the difference between two semiconductors under one metal did beat that. These compounds, the ordered alloys and interface energies are unchecked. So these values are this method's, and aren't known to be a real contact's.", "properties": {}}, "notes": ["arsenic's chemical potential is against its layers as r²SCAN relaxed them, which lie much further apart than in grey arsenic", "every interface is clean and at 0 K; the search lets the outer 3 to 4 Å of each crystal mix, which for a reactive metal can take up most or all of the contact, as that may be only 11 Å thick", "the search is short and can miss the lowest arrangement, and the barriers have no image lowering or band bending", "the k-mesh is shifted to leave out the zone's centre, so states at a band's very edge aren't sampled; a negative barrier means that the Fermi level lies in the band, and its size is rough", "VASP supplied the band edges' small steps from the k-mesh to the true extrema, and the spin–orbit shift"], "caution": "Some of these results are doubtful; see the notes after them.", "electron_barrier_eV": 0.97, "hole_barrier_eV": 0.79, "hse06_band_gap_eV": 1.76, "interface_energy_J_per_m2": 1.0, "interface_energy_with_no_reservoir_J_per_m2": 1.26, "values_are": "means over the cells", "cells_without_a_result": 0, "barrier_standard_error_eV": 0.09, "barrier_standard_error_is": "from the difference between a cell's two interfaces", "chemical_potentials_against_the_elements_eV": {"B": -0.1, "As": -0.1, "V": -0.13, "H": -0.27}, "cells": [{"contact_face": "(001)", "contact_strains_percent": [3.2, 2.7], "area_angstrom2": 68.7, "formula": "H33As60B54V63", "electron_barrier_eV": 0.86, "hole_barrier_eV": 0.9, "interface_energy_J_per_m2": 0.7, "rough_electron_barriers_at_the_semiconductors_upper_and_lower_faces_from_the_field_in_its_middle_eV": [0.8, 0.93], "k_mesh": [4, 4, 1], "largest_force_eV_per_angstrom": 0.105, "relaxation_settled": true, "thickest_mixed_layer_angstrom": 0.3, "contact_atoms": 96, "contact_atoms_over_3.6_angstrom_from_the_semiconductors": 62, "structure_from_the_learned_potential": {"lattice_angstrom": [[3.384, 6.769, 0.0], [-6.769, 6.769, 0.0], [-0.082, 4.416, 36.629]], "species": ["V", "V", "V", "V", "V", "V", "V", "V", "V", "V", "H", "H", "H", "H", "V", "V", "V", "V", "V", "V", "V", "V", "V", "V", "H", "H", "H", "H", "As", "As", "V", "As", "As", "As", "As", "B", "B", "B", "B", "B", "B", "As", "As", "As", "As", "As", "As", "B", "B", "B", "B", "B", "B", "As", "As", "As", "As", "As", "As", "B", "B", "B", "B", "B", "B", "As", "As", "As", "As", "As", "As", "B", "B", "B", "B", "B", "B", "As", "As", "As", "As", "As", "As", "B", "B", "B", "B", "B", "B", "As", "As", "As", "As", "As", "As", "B", "B", "B", "B", "B", "B", "As", "As", "As", "As", "As", "As", "B", "B", "B", "B", "B", "B", "As", "As", "As", "As", "As", "As", "B", "B", "B", "B", "B", "B", "As", "As", "As", "As", "As", "As", "B", "B", "B", "B", "B", "B", "As", "As", "As", "As", "As", "As", "V", "V", "H", "H", "V", "V", "V", "V", "V", "V", "V", "V", "V", "V", "H", "H", "H", "V", "V", "V", "V", "V", "V", "V", "V", "V", "V", "H", "H", "H", "H", "H", "H", "H", "H", "H", "H", "V", "V", "V", "V", "V", "V", "V", "V", "V", "V", "V", "V", "V", "V", "V", "V", "V", "V", "V", "V", "H", "H", "H", "H", "H", "H", "H", "H", "H", "H"], "cartesian_positions_angstrom": [[-2.734, 10.809, -15.721], [-3.055, 7.974, -15.729], [-3.375, 5.311, -15.712], [1.664, 5.336, -15.652], [-0.339, 9.349, -15.695], [2.026, 8.034, -15.602], [-5.792, 6.73, -15.616], [-5.439, 9.356, -15.614], [-0.639, 6.624, -15.602], [-0.985, 3.908, -15.586], [-1.081, 10.855, -14.983], [-2.598, 9.392, -14.652], [-2.635, 7.302, -14.139], [1.974, 4.803, -14.021], [-2.321, 3.169, -13.703], [-4.112, 9.962, -13.697], [-4.395, 7.367, -13.68], [0.684, 7.332, -13.654], [3.048, 6.184, -13.626], [-1.912, 5.793, -13.587], [0.343, 4.57, -13.498], [0.03, 1.962, -13.43], [-1.523, 11.587, -13.406], [-1.654, 8.568, -13.345], [-3.19, 4.652, -13.144], [-3.189, 11.371, -12.989], [0.016, 8.765, -12.841], [-3.394, 8.591, -12.791], [-5.287, 6.77, -11.528], [-1.493, 3.442, -11.447], [-3.337, 5.155, -11.464], [1.642, 6.536, -11.443], [-1.608, 6.946, -11.417], [1.641, 3.53, -11.386], [-1.699, 10.088, -11.371], [-3.353, 3.376, -10.178], [-3.394, 10.182, -10.191], [3.316, 6.716, -10.191], [0.014, 6.755, -10.175], [-3.381, 6.815, -10.193], [0.041, 3.397, -10.112], [-3.422, 8.478, -9.01], [0.052, 8.462, -9.0], [-0.018, 1.667, -8.987], [-3.386, 11.836, -8.966], [-0.011, 5.094, -8.937], [-3.373, 5.082, -8.895], [-1.69, 8.467, -7.821], [-5.093, 8.447, -7.789], [-1.681, 1.695, -7.767], [1.693, 5.082, -7.766], [-1.713, 11.852, -7.764], [-1.672, 5.084, -7.74], [-1.695, 10.147, -6.59], [-1.688, 6.79, -6.582], [1.686, 3.378, -6.585], [-5.078, 6.776, -6.574], [1.695, 6.772, -6.571], [-1.688, 3.38, -6.567], [-6.767, 6.772, -5.377], [0.001, 3.382, -5.376], [0.001, 6.776, -5.379], [-3.387, 3.381, -5.384], [-3.384, 6.775, -5.383], [-3.388, 10.149, -5.388], [0.002, 1.693, -4.182], [0.001, 5.079, -4.187], [0.0, 8.464, -4.184], [-3.384, 5.078, -4.19], [-3.385, 8.464, -4.187], [-3.384, 11.844, -4.19], [-5.077, 5.077, -2.992], [-5.077, 8.461, -2.992], [1.692, 5.077, -2.992], [-1.692, 1.692, -2.992], [-1.692, 5.077, -2.992], [-1.692, 8.461, -2.992], [-5.077, 6.769, -1.795], [-5.077, 10.154, -1.795], [1.692, 6.769, -1.795], [-1.692, 3.384, -1.795], [-1.692, 6.769, -1.795], [-1.692, 10.154, -1.795], [-3.384, 3.384, -0.598], [-3.384, 6.769, -0.598], [-3.384, 10.154, -0.598], [-6.769, 6.769, -0.598], [0.0, 3.384, -0.598], [0.0, 6.769, -0.598], [-3.384, 5.077, 0.598], [-3.384, 8.461, 0.598], [-3.384, 11.846, 0.598], [0.0, 1.692, 0.598], [0.0, 5.077, 0.598], [0.0, 8.461, 0.598], [-1.692, 1.692, 1.795], [-1.692, 5.077, 1.795], [-1.692, 8.461, 1.795], [-5.077, 5.077, 1.795], [-5.077, 8.461, 1.795], [1.692, 5.077, 1.795], [-1.692, 3.384, 2.992], [-1.692, 6.769, 2.992], [-1.692, 10.154, 2.992], [-5.077, 6.769, 2.992], [-5.077, 10.154, 2.992], [1.692, 6.769, 2.992], [-6.77, 6.765, 4.188], [0.002, 3.38, 4.183], [0.0, 6.766, 4.189], [-3.387, 3.385, 4.184], [-3.387, 6.771, 4.188], [-3.386, 10.147, 4.186], [-0.002, 1.694, 5.381], [0.007, 5.067, 5.383], [-0.002, 8.462, 5.383], [-3.379, 5.079, 5.374], [-3.387, 8.462, 5.391], [-3.39, 11.835, 5.375], [-1.693, 1.698, 6.568], [-1.694, 5.082, 6.567], [-1.696, 11.843, 6.565], [1.706, 5.052, 6.587], [-1.697, 8.46, 6.594], [-5.084, 8.463, 6.594], [1.682, 6.766, 7.732], [-5.084, 6.747, 7.754], [-1.676, 3.4, 7.753], [-1.671, 6.767, 7.766], [-1.691, 10.181, 7.77], [1.674, 3.354, 7.813], [0.031, 6.778, 8.946], [-3.33, 6.723, 8.982], [-0.025, 3.415, 8.992], [-3.314, 3.389, 9.011], [3.276, 6.792, 9.023], [-3.425, 10.111, 9.042], [-0.049, 5.141, 10.186], [0.113, 8.447, 10.207], [-0.141, 1.757, 10.221], [-3.224, 8.329, 10.284], [-3.776, 11.797, 10.303], [-3.089, 5.091, 10.331], [-5.15, 6.592, 10.357], [-1.697, 10.34, 10.426], [-5.068, 9.673, 11.803], [-5.368, 6.954, 12.024], [-1.428, 5.538, 12.213], [-1.24, 8.364, 12.255], [-1.887, 2.795, 12.254], [1.177, 7.035, 12.298], [1.13, 4.468, 12.341], [-3.396, 9.769, 12.469], [-3.685, 7.027, 12.495], [0.65, 1.692, 12.517], [-4.093, 4.333, 12.518], [-2.96, 12.332, 12.554], [-0.588, 3.994, 12.631], [2.899, 7.097, 12.754], [-1.756, 6.22, 13.788], [0.294, 9.018, 14.317], [-0.029, 6.38, 14.34], [-0.411, 3.625, 14.414], [-0.745, 0.947, 14.41], [2.293, 5.006, 14.434], [-2.429, 7.707, 14.468], [-2.078, 10.354, 14.45], [-2.746, 4.907, 14.481], [-4.768, 9.074, 14.49], [-5.08, 6.313, 14.539], [-0.202, 5.022, 15.5], [0.095, 7.698, 15.523], [-2.28, 9.038, 15.613], [2.174, 3.686, 15.599], [-3.081, 3.512, 15.559], [-1.99, 11.688, 15.615], [2.511, 6.372, 15.559], [-2.664, 6.308, 15.586], [-4.952, 7.725, 15.611], [-0.574, 2.286, 15.557], [0.601, 1.616, 16.716], [0.925, 4.321, 16.697], [-1.407, 5.643, 16.695], [-3.78, 7.015, 16.744], [1.289, 7.026, 16.684], [-1.063, 8.351, 16.72], [-3.458, 9.725, 16.746], [-1.767, 2.962, 16.686], [-4.126, 4.303, 16.744], [-3.122, 12.445, 16.74], [-0.429, 3.652, 18.683], [-0.081, 6.343, 18.695], [-2.44, 7.704, 18.716], [-4.818, 9.058, 18.707], [0.275, 9.026, 18.699], [-2.1, 10.406, 18.724], [2.283, 4.975, 18.703], [-2.782, 4.981, 18.701], [-5.158, 6.338, 18.713], [-0.759, 0.92, 18.685], [-0.301, 5.004, 19.846], [0.086, 7.689, 19.859], [-2.175, 9.064, 19.87], [2.025, 3.625, 19.865], [-2.987, 3.615, 19.83], [-1.827, 11.774, 19.86], [2.406, 6.328, 19.836], [-2.59, 6.337, 19.845], [-5.04, 7.692, 19.827], [-0.688, 2.284, 19.816]]}, "structure_relaxed_in_r2scan": {"lattice_angstrom": [[3.384, 6.769, 0.0], [-6.769, 6.769, 0.0], [-0.043, 4.494, 36.638]], "species": ["V", "V", "V", "V", "V", "V", "V", "V", "V", "V", "H", "H", "H", "H", "V", "V", "V", "V", "V", "V", "V", "V", "V", "V", "H", "H", "H", "H", "As", "As", "V", "As", "As", "As", "As", "B", "B", "B", "B", "B", "B", "As", "As", "As", "As", "As", "As", "B", "B", "B", "B", "B", "B", "As", "As", "As", "As", "As", "As", "B", "B", "B", "B", "B", "B", "As", "As", "As", "As", "As", "As", "B", "B", "B", "B", "B", "B", "As", "As", "As", "As", "As", "As", "B", "B", "B", "B", "B", "B", "As", "As", "As", "As", "As", "As", "B", "B", "B", "B", "B", "B", "As", "As", "As", "As", "As", "As", "B", "B", "B", "B", "B", "B", "As", "As", "As", "As", "As", "As", "B", "B", "B", "B", "B", "B", "As", "As", "As", "As", "As", "As", "B", "B", "B", "B", "B", "B", "As", "As", "As", "As", "As", "As", "V", "V", "H", "H", "V", "V", "V", "V", "V", "V", "V", "V", "V", "V", "H", "H", "H", "V", "V", "V", "V", "V", "V", "V", "V", "V", "V", "H", "H", "H", "H", "H", "H", "H", "H", "H", "H", "V", "V", "V", "V", "V", "V", "V", "V", "V", "V", "V", "V", "V", "V", "V", "V", "V", "V", "V", "V", "H", "H", "H", "H", "H", "H", "H", "H", "H", "H"], "cartesian_positions_angstrom": [[-2.731, 10.747, -15.717], [-3.051, 7.937, -15.752], [-3.349, 5.279, -15.661], [1.685, 5.296, -15.697], [-0.332, 9.302, -15.686], [2.03, 7.989, -15.628], [-5.764, 6.645, -15.618], [-5.426, 9.311, -15.625], [-0.615, 6.595, -15.615], [-0.984, 3.895, -15.624], [-1.064, 10.818, -14.981], [-2.607, 9.328, -14.672], [-2.577, 7.228, -14.202], [2.026, 4.754, -14.076], [-2.384, 3.131, -13.74], [-4.104, 9.907, -13.724], [-4.37, 7.353, -13.673], [0.774, 7.319, -13.703], [3.1, 6.108, -13.67], [-1.833, 5.761, -13.566], [0.383, 4.555, -13.569], [0.065, 1.906, -13.52], [-1.497, 11.476, -13.393], [-1.63, 8.54, -13.4], [-3.17, 4.683, -13.168], [-3.185, 11.306, -12.915], [0.05, 8.681, -12.758], [-3.365, 8.567, -12.757], [-5.251, 6.719, -11.535], [-1.204, 3.606, -11.736], [-3.282, 5.028, -11.424], [1.653, 6.398, -11.411], [-1.616, 6.925, -11.409], [1.718, 3.712, -11.347], [-1.714, 10.052, -11.353], [-3.446, 3.402, -10.114], [-3.366, 10.202, -10.172], [3.346, 6.699, -10.197], [0.01, 6.746, -10.172], [-3.386, 6.785, -10.186], [0.07, 3.411, -10.163], [-3.424, 8.476, -9.015], [0.06, 8.461, -9.005], [-0.015, 1.676, -9.026], [-3.363, 11.847, -8.935], [-0.018, 5.079, -8.941], [-3.388, 5.093, -8.874], [-1.688, 8.453, -7.824], [-5.098, 8.451, -7.796], [-1.672, 1.689, -7.778], [1.69, 5.082, -7.765], [-1.706, 11.868, -7.727], [-1.681, 5.072, -7.732], [-1.691, 10.141, -6.59], [-1.688, 6.782, -6.578], [1.685, 3.38, -6.59], [-5.083, 6.788, -6.557], [1.697, 6.773, -6.571], [-1.685, 3.371, -6.568], [-6.773, 6.775, -5.37], [0.003, 3.378, -5.379], [0.002, 6.776, -5.379], [-3.385, 3.374, -5.385], [-3.382, 6.782, -5.378], [-3.386, 10.144, -5.394], [0.0, 1.695, -4.178], [0.001, 5.075, -4.189], [0.001, 8.462, -4.182], [-3.384, 5.076, -4.193], [-3.384, 8.466, -4.183], [-3.384, 11.841, -4.191], [-5.077, 5.077, -2.992], [-5.077, 8.461, -2.992], [1.692, 5.077, -2.992], [-1.692, 1.692, -2.992], [-1.692, 5.077, -2.992], [-1.692, 8.461, -2.992], [-5.077, 6.769, -1.795], [-5.077, 10.154, -1.795], [1.692, 6.769, -1.795], [-1.692, 3.384, -1.795], [-1.692, 6.769, -1.795], [-1.692, 10.154, -1.795], [-3.384, 3.384, -0.598], [-3.384, 6.769, -0.598], [-3.384, 10.154, -0.598], [-6.769, 6.769, -0.598], [0.0, 3.384, -0.598], [0.0, 6.769, -0.598], [-3.384, 5.077, 0.598], [-3.384, 8.461, 0.598], [-3.384, 11.846, 0.598], [0.0, 1.692, 0.598], [0.0, 5.077, 0.598], [0.0, 8.461, 0.598], [-1.692, 1.692, 1.795], [-1.692, 5.077, 1.795], [-1.692, 8.461, 1.795], [-5.077, 5.077, 1.795], [-5.077, 8.461, 1.795], [1.692, 5.077, 1.795], [-1.692, 3.384, 2.992], [-1.692, 6.769, 2.992], [-1.692, 10.154, 2.992], [-5.077, 6.769, 2.992], [-5.077, 10.154, 2.992], [1.692, 6.769, 2.992], [-6.768, 6.77, 4.186], [0.003, 3.384, 4.184], [0.0, 6.765, 4.191], [-3.388, 3.386, 4.186], [-3.385, 6.774, 4.185], [-3.385, 10.148, 4.187], [-0.001, 1.695, 5.381], [0.007, 5.067, 5.388], [-0.006, 8.463, 5.385], [-3.38, 5.084, 5.373], [-3.389, 8.461, 5.393], [-3.388, 11.839, 5.374], [-1.694, 1.695, 6.562], [-1.694, 5.078, 6.57], [-1.693, 11.849, 6.561], [1.709, 5.059, 6.588], [-1.701, 8.458, 6.6], [-5.082, 8.469, 6.596], [1.669, 6.771, 7.745], [-5.098, 6.752, 7.755], [-1.684, 3.389, 7.756], [-1.679, 6.762, 7.784], [-1.69, 10.182, 7.765], [1.681, 3.364, 7.82], [0.022, 6.783, 8.978], [-3.344, 6.728, 8.986], [-0.024, 3.421, 8.983], [-3.318, 3.374, 8.998], [3.276, 6.807, 8.992], [-3.423, 10.125, 9.035], [-0.031, 5.127, 10.205], [0.1, 8.439, 10.252], [-0.134, 1.763, 10.196], [-3.138, 8.282, 10.371], [-3.788, 11.857, 10.314], [-3.071, 5.034, 10.327], [-5.105, 6.53, 10.334], [-1.756, 10.388, 10.38], [-5.042, 9.736, 11.614], [-5.368, 6.922, 11.986], [-1.451, 5.589, 12.217], [-1.233, 8.386, 12.32], [-1.813, 2.859, 12.312], [1.231, 7.025, 12.336], [1.194, 4.475, 12.357], [-3.393, 9.79, 12.477], [-3.705, 7.06, 12.516], [0.755, 1.713, 12.474], [-4.084, 4.368, 12.507], [-2.956, 12.332, 12.564], [-0.553, 4.069, 12.639], [2.971, 7.159, 12.741], [-1.673, 6.275, 13.792], [0.327, 9.064, 14.319], [0.03, 6.398, 14.311], [-0.393, 3.632, 14.368], [-0.706, 0.965, 14.406], [2.329, 5.012, 14.434], [-2.406, 7.76, 14.456], [-2.064, 10.399, 14.461], [-2.735, 4.961, 14.432], [-4.754, 9.097, 14.468], [-5.068, 6.36, 14.533], [-0.206, 5.032, 15.479], [0.102, 7.71, 15.505], [-2.222, 9.078, 15.614], [2.175, 3.692, 15.593], [-2.992, 3.58, 15.544], [-1.932, 11.74, 15.607], [2.519, 6.391, 15.552], [-2.654, 6.336, 15.563], [-4.925, 7.761, 15.609], [-0.524, 2.322, 15.541], [0.631, 1.651, 16.719], [0.945, 4.355, 16.69], [-1.388, 5.694, 16.695], [-3.754, 7.054, 16.733], [1.311, 7.056, 16.682], [-1.033, 8.378, 16.729], [-3.425, 9.759, 16.726], [-1.725, 2.988, 16.677], [-4.093, 4.328, 16.731], [-3.09, 12.475, 16.733], [-0.389, 3.692, 18.674], [-0.049, 6.378, 18.675], [-2.403, 7.739, 18.703], [-4.779, 9.095, 18.702], [0.305, 9.061, 18.679], [-2.071, 10.432, 18.714], [2.328, 5.006, 18.688], [-2.739, 5.018, 18.692], [-5.121, 6.367, 18.691], [-0.724, 0.953, 18.672], [-0.203, 5.041, 19.846], [0.136, 7.719, 19.844], [-2.193, 9.084, 19.866], [2.144, 3.664, 19.873], [-2.958, 3.646, 19.815], [-1.78, 11.803, 19.854], [2.445, 6.364, 19.823], [-2.558, 6.371, 19.838], [-5.004, 7.708, 19.827], [-0.603, 2.321, 19.799]]}}, {"contact_face": "(001)", "contact_strains_percent": [3.2, -2.2], "area_angstrom2": 45.8, "formula": "H22As44B39V58", "electron_barrier_eV": 1.14, "hole_barrier_eV": 0.62, "interface_energy_J_per_m2": 1.27, "rough_electron_barriers_at_the_semiconductors_upper_and_lower_faces_from_the_field_in_its_middle_eV": [1.39, 0.89], "k_mesh": [4, 4, 1], "largest_force_eV_per_angstrom": 0.258, "relaxation_settled": true, "thickest_mixed_layer_angstrom": 0.6, "contact_atoms": 80, "contact_atoms_over_3.6_angstrom_from_the_semiconductors": 62, "structure_from_the_learned_potential": {"lattice_angstrom": [[-6.769, 0.0, 0.0], [-3.384, -6.769, 0.0], [-1.924, -1.965, 43.356]], "species": ["H", "H", "H", "H", "H", "H", "V", "V", "V", "V", "V", "V", "V", "H", "V", "V", "V", "V", "V", "V", "V", "H", "V", "As", "As", "As", "As", "B", "B", "B", "B", "As", "As", "As", "As", "B", "B", "B", "B", "As", "As", "As", "As", "B", "B", "B", "B", "As", "As", "As", "As", "B", "B", "B", "B", "As", "As", "As", "As", "B", "B", "B", "B", "As", "As", "As", "As", "B", "B", "B", "B", "As", "As", "As", "As", "B", "B", "B", "B", "As", "As", "As", "As", "B", "B", "B", "B", "As", "As", "As", "As", "B", "B", "B", "B", "As", "As", "As", "As", "B", "B", "B", "V", "As", "As", "As", "As", "V", "V", "V", "V", "V", "V", "V", "V", "V", "V", "V", "V", "V", "V", "H", "H", "V", "V", "V", "V", "V", "V", "V", "H", "H", "H", "H", "H", "V", "V", "V", "V", "V", "V", "V", "H", "H", "H", "H", "H", "H", "H", "V", "V", "V", "V", "V", "V", "V", "V", "V", "V", "V", "V", "V", "V"], "cartesian_positions_angstrom": [[-3.923, -0.879, -18.471], [-4.406, -3.785, -18.413], [-9.203, -5.768, -18.425], [-1.801, -2.742, -18.552], [-1.296, -1.059, -16.494], [-2.073, -4.225, -16.264], [-4.519, -0.728, -15.648], [-7.28, -4.62, -15.604], [-3.08, -5.59, -15.605], [-2.531, -2.643, -15.63], [-4.919, -3.636, -15.566], [-6.796, -1.746, -15.524], [-5.463, -6.517, -15.555], [-3.571, -0.669, -14.118], [-2.739, -4.035, -13.639], [-6.966, -3.13, -13.54], [-7.7, -5.924, -13.547], [-6.674, -0.197, -13.493], [-4.684, -2.013, -13.413], [-5.153, -5.064, -13.374], [-2.1, -1.38, -13.383], [-6.746, -4.735, -12.697], [-3.274, -5.119, -11.562], [-1.738, -3.142, -11.448], [-5.126, -3.352, -11.423], [-1.737, -0.01, -11.42], [-4.995, -0.221, -11.412], [-6.797, -3.359, -10.2], [-6.748, -0.042, -10.178], [-3.402, -3.339, -10.178], [-3.376, -0.023, -10.136], [-6.793, -5.066, -9.017], [-6.775, -1.703, -8.971], [-3.384, -1.69, -8.937], [-3.357, -5.078, -8.926], [-5.103, -5.069, -7.802], [-5.083, -1.688, -7.77], [-1.688, -1.698, -7.766], [-8.433, -5.072, -7.762], [-5.083, -6.763, -6.588], [-5.082, -3.383, -6.582], [-5.072, 0.001, -6.573], [-8.45, -3.382, -6.567], [-6.773, 0.007, -5.387], [-3.383, 0.0, -5.38], [-6.765, -3.385, -5.375], [-3.385, -3.386, -5.386], [-3.385, -5.074, -4.188], [-6.767, -5.077, -4.184], [-6.768, -1.688, -4.188], [-3.384, -1.692, -4.188], [-5.077, -1.692, -2.992], [-1.692, -1.692, -2.992], [-5.077, -5.077, -2.992], [-8.461, -5.077, -2.992], [-5.077, 0.0, -1.795], [-1.692, 0.0, -1.795], [-5.077, -3.384, -1.795], [-8.461, -3.384, -1.795], [-3.384, -3.384, -0.598], [-6.769, -3.384, -0.598], [-6.769, 0.0, -0.598], [-3.384, 0.0, -0.598], [-3.384, -1.692, 0.598], [-6.769, -1.692, 0.598], [-3.384, -5.077, 0.598], [-6.769, -5.077, 0.598], [-8.461, -5.077, 1.795], [-5.077, -5.077, 1.795], [-5.077, -1.692, 1.795], [-1.692, -1.692, 1.795], [-8.461, -3.384, 2.992], [-5.077, -3.384, 2.992], [-5.077, 0.0, 2.992], [-1.692, 0.0, 2.992], [-3.384, -0.004, 4.189], [-6.769, 0.0, 4.187], [-3.386, -3.385, 4.187], [-6.77, -3.383, 4.187], [-6.76, -5.077, 5.376], [-3.38, -5.076, 5.382], [-3.393, -1.699, 5.392], [-6.776, -1.688, 5.386], [-8.449, -5.078, 6.563], [-5.072, -5.078, 6.579], [-1.698, -1.686, 6.587], [-5.094, -1.702, 6.591], [-8.431, -3.396, 7.763], [-8.468, -6.757, 7.763], [-5.1, -6.757, 7.786], [-5.08, -3.404, 7.796], [-3.343, -3.382, 8.929], [-3.392, -6.747, 8.949], [-6.808, -6.74, 8.995], [-6.777, -3.441, 9.03], [-3.313, -1.699, 10.111], [-6.696, -1.682, 10.124], [-3.405, -5.032, 10.133], [-6.95, -5.128, 10.33], [-1.609, -1.579, 11.277], [-4.975, -1.806, 11.294], [-5.119, -5.065, 11.312], [-9.035, -5.364, 12.315], [-4.524, -6.669, 12.454], [-5.31, -3.428, 12.536], [-1.648, -3.068, 12.619], [-4.464, -0.567, 12.842], [-2.105, -1.239, 14.442], [-4.904, -5.095, 14.464], [-6.86, -3.193, 14.543], [-6.414, -0.245, 14.541], [-2.553, -4.144, 14.592], [-4.48, -2.215, 14.635], [-7.342, -5.962, 14.719], [-4.68, -3.69, 16.554], [-7.102, -4.605, 16.593], [-5.217, -6.581, 16.584], [-6.689, -1.69, 16.613], [-2.32, -2.661, 16.632], [-2.788, -5.609, 16.656], [-4.261, -0.76, 16.662], [-5.518, -3.573, 18.068], [-7.908, -4.559, 18.113], [-7.428, -6.103, 18.8], [-4.958, -5.153, 18.766], [-2.604, -4.146, 18.86], [-7.036, -3.155, 18.837], [-4.498, -2.211, 18.763], [-2.065, -1.314, 18.768], [-6.403, -0.25, 18.756], [-3.602, -0.886, 19.467], [-4.593, -6.707, 19.441], [-6.064, -1.826, 19.437], [-4.152, -3.76, 19.476], [-6.49, -4.741, 19.491], [-5.197, -6.533, 21.053], [-9.554, -5.533, 21.007], [-7.183, -4.581, 21.062], [-4.734, -3.619, 21.083], [-2.294, -2.688, 21.045], [-6.677, -1.696, 21.054], [-4.237, -0.722, 21.067], [-0.698, 0.45, 22.431], [-8.168, -6.039, 21.999], [-6.034, -4.323, 22.414], [-3.608, -3.368, 22.439], [-7.968, -2.366, 22.411], [-5.534, -1.458, 22.43], [-3.108, -0.436, 22.416], [-7.088, -5.783, 23.378], [-4.615, -4.845, 23.322], [-8.969, -3.872, 23.441], [-6.612, -2.917, 23.346], [-4.116, -1.93, 23.424], [-1.741, -0.976, 23.372], [-6.015, -0.011, 23.399], [-4.757, -6.136, 25.551], [-9.017, -5.229, 25.608], [-6.772, -4.202, 25.627], [-4.312, -3.234, 25.563], [-1.934, -2.293, 25.643], [-6.176, -1.31, 25.627], [-3.828, -0.381, 25.624]]}, "structure_relaxed_in_r2scan": {"lattice_angstrom": [[-6.769, 0.0, 0.0], [-3.384, -6.769, 0.0], [-1.942, -2.078, 43.321]], "species": ["H", "H", "H", "H", "H", "H", "V", "V", "V", "V", "V", "V", "V", "H", "V", "V", "V", "V", "V", "V", "V", "H", "V", "As", "As", "As", "As", "B", "B", "B", "B", "As", "As", "As", "As", "B", "B", "B", "B", "As", "As", "As", "As", "B", "B", "B", "B", "As", "As", "As", "As", "B", "B", "B", "B", "As", "As", "As", "As", "B", "B", "B", "B", "As", "As", "As", "As", "B", "B", "B", "B", "As", "As", "As", "As", "B", "B", "B", "B", "As", "As", "As", "As", "B", "B", "B", "B", "As", "As", "As", "As", "B", "B", "B", "B", "As", "As", "As", "As", "B", "B", "B", "V", "As", "As", "As", "As", "V", "V", "V", "V", "V", "V", "V", "V", "V", "V", "V", "V", "V", "V", "H", "H", "V", "V", "V", "V", "V", "V", "V", "H", "H", "H", "H", "H", "V", "V", "V", "V", "V", "V", "V", "H", "H", "H", "H", "H", "H", "H", "V", "V", "V", "V", "V", "V", "V", "V", "V", "V", "V", "V", "V", "V"], "cartesian_positions_angstrom": [[-3.873, -0.893, -18.471], [-4.355, -3.771, -18.465], [-9.1, -5.74, -18.522], [-1.787, -2.816, -18.563], [-1.166, -0.917, -16.579], [-2.016, -4.203, -16.275], [-4.46, -0.724, -15.648], [-7.232, -4.599, -15.593], [-3.02, -5.58, -15.617], [-2.498, -2.623, -15.6], [-4.871, -3.631, -15.569], [-6.762, -1.707, -15.558], [-5.428, -6.498, -15.585], [-3.58, -0.728, -14.103], [-2.69, -4.005, -13.675], [-6.932, -3.154, -13.565], [-7.656, -5.945, -13.582], [-6.615, -0.187, -13.558], [-4.683, -2.03, -13.433], [-5.119, -5.051, -13.392], [-2.045, -1.321, -13.455], [-6.702, -4.756, -12.686], [-3.217, -5.108, -11.588], [-1.753, -3.059, -11.483], [-5.124, -3.357, -11.443], [-1.753, 0.04, -11.448], [-4.97, -0.235, -11.423], [-6.811, -3.362, -10.237], [-6.74, -0.043, -10.192], [-3.385, -3.364, -10.177], [-3.367, -0.016, -10.14], [-6.8, -5.063, -9.022], [-6.773, -1.712, -8.998], [-3.378, -1.695, -8.958], [-3.355, -5.091, -8.941], [-5.1, -5.07, -7.812], [-5.08, -1.687, -7.785], [-1.684, -1.71, -7.778], [-8.437, -5.077, -7.766], [-5.081, -6.77, -6.602], [-5.078, -3.384, -6.595], [-5.071, -0.002, -6.579], [-8.45, -3.39, -6.573], [-6.771, 0.004, -5.392], [-3.378, -0.004, -5.387], [-6.76, -3.387, -5.381], [-3.384, -3.384, -5.39], [-3.386, -5.076, -4.191], [-6.768, -5.08, -4.188], [-6.77, -1.691, -4.191], [-3.385, -1.694, -4.19], [-5.077, -1.692, -2.992], [-1.692, -1.692, -2.992], [-5.077, -5.077, -2.992], [-8.461, -5.077, -2.992], [-5.077, 0.0, -1.795], [-1.692, 0.0, -1.795], [-5.077, -3.384, -1.795], [-8.461, -3.384, -1.795], [-3.384, -3.384, -0.598], [-6.769, -3.384, -0.598], [-6.769, 0.0, -0.598], [-3.384, 0.0, -0.598], [-3.384, -1.692, 0.598], [-6.769, -1.692, 0.598], [-3.384, -5.077, 0.598], [-6.769, -5.077, 0.598], [-8.461, -5.077, 1.795], [-5.077, -5.077, 1.795], [-5.077, -1.692, 1.795], [-1.692, -1.692, 1.795], [-8.461, -3.384, 2.992], [-5.077, -3.384, 2.992], [-5.077, 0.0, 2.992], [-1.692, 0.0, 2.992], [-3.383, -0.001, 4.189], [-6.768, 0.011, 4.187], [-3.386, -3.379, 4.19], [-6.769, -3.377, 4.189], [-6.757, -5.071, 5.378], [-3.373, -5.066, 5.388], [-3.388, -1.69, 5.396], [-6.77, -1.676, 5.385], [-8.44, -5.063, 6.573], [-5.067, -5.065, 6.582], [-1.69, -1.68, 6.587], [-5.09, -1.688, 6.596], [-8.422, -3.377, 7.776], [-8.458, -6.744, 7.773], [-5.09, -6.747, 7.786], [-5.073, -3.387, 7.802], [-3.336, -3.371, 8.937], [-3.385, -6.731, 8.952], [-6.792, -6.725, 8.998], [-6.764, -3.42, 9.038], [-3.295, -1.682, 10.118], [-6.679, -1.654, 10.144], [-3.434, -5.024, 10.145], [-6.95, -5.106, 10.331], [-1.585, -1.554, 11.299], [-4.946, -1.784, 11.318], [-5.137, -5.046, 11.304], [-8.956, -5.356, 12.286], [-4.522, -6.634, 12.484], [-5.281, -3.418, 12.552], [-1.594, -3.045, 12.648], [-4.393, -0.544, 12.87], [-2.053, -1.203, 14.488], [-4.873, -5.051, 14.509], [-6.817, -3.128, 14.576], [-6.38, -0.235, 14.588], [-2.539, -4.075, 14.62], [-4.456, -2.189, 14.665], [-7.341, -5.916, 14.768], [-4.664, -3.63, 16.557], [-7.088, -4.553, 16.596], [-5.189, -6.527, 16.573], [-6.663, -1.63, 16.618], [-2.317, -2.604, 16.636], [-2.786, -5.574, 16.643], [-4.231, -0.7, 16.678], [-5.583, -3.5, 18.029], [-7.984, -4.512, 18.056], [-7.46, -6.04, 18.814], [-4.983, -5.094, 18.761], [-2.649, -4.1, 18.864], [-7.071, -3.114, 18.852], [-4.512, -2.152, 18.767], [-2.084, -1.263, 18.78], [-6.422, -0.21, 18.763], [-3.611, -0.828, 19.491], [-4.599, -6.644, 19.468], [-6.071, -1.794, 19.475], [-4.186, -3.71, 19.529], [-6.49, -4.689, 19.538], [-5.313, -6.489, 21.049], [-9.638, -5.519, 21.02], [-7.285, -4.56, 21.063], [-4.84, -3.579, 21.106], [-2.384, -2.649, 21.013], [-6.78, -1.648, 21.056], [-4.32, -0.707, 21.062], [-0.541, -0.088, 22.089], [-8.291, -5.993, 22.032], [-6.056, -4.529, 22.315], [-3.441, -4.004, 22.091], [-7.985, -2.571, 22.319], [-5.397, -2.04, 22.1], [-3.146, -0.562, 22.35], [-7.146, -5.889, 23.356], [-4.688, -4.946, 23.318], [-9.016, -3.958, 23.425], [-6.649, -3.014, 23.343], [-4.17, -2.014, 23.412], [-1.798, -1.078, 23.329], [-6.078, -0.102, 23.413], [-4.771, -6.27, 25.53], [-9.017, -5.328, 25.586], [-6.759, -4.311, 25.593], [-4.279, -3.36, 25.53], [-1.887, -2.4, 25.547], [-6.148, -1.417, 25.591], [-3.815, -0.481, 25.56]]}}, {"contact_face": "(001)", "contact_strains_percent": [-0.3, -3.3], "area_angstrom2": 68.7, "formula": "H29As60B54V68", "electron_barrier_eV": 0.92, "hole_barrier_eV": 0.85, "interface_energy_J_per_m2": 1.03, "k_mesh": [4, 4, 1], "largest_force_eV_per_angstrom": 0.109, "relaxation_settled": true, "thickest_mixed_layer_angstrom": 0.2, "contact_atoms": 97, "contact_atoms_over_3.6_angstrom_from_the_semiconductors": 67, "structure_from_the_learned_potential": {"lattice_angstrom": [[6.769, 0.0, 0.0], [0.0, 10.154, 0.0], [-0.099, 1.212, 37.031]], "species": ["V", "V", "V", "V", "V", "V", "V", "V", "V", "V", "V", "V", "V", "V", "V", "V", "V", "V", "V", "V", "V", "V", "H", "V", "As", "As", "As", "As", "As", "As", "B", "B", "B", "B", "B", "B", "As", "As", "As", "As", "As", "As", "B", "B", "B", "B", "B", "B", "As", "As", "As", "As", "As", "As", "B", "B", "B", "B", "B", "B", "As", "As", "As", "As", "As", "As", "B", "B", "B", "B", "B", "B", "As", "As", "As", "As", "As", "As", "B", "B", "B", "B", "B", "B", "As", "As", "As", "As", "As", "As", "B", "B", "B", "B", "B", "B", "As", "As", "As", "As", "As", "As", "B", "B", "B", "B", "B", "B", "As", "As", "As", "As", "As", "As", "B", "B", "B", "B", "B", "B", "As", "As", "As", "As", "As", "As", "B", "B", "B", "B", "B", "B", "As", "As", "As", "V", "As", "As", "As", "H", "H", "H", "V", "V", "V", "V", "V", "V", "V", "V", "V", "V", "V", "H", "H", "H", "V", "V", "V", "V", "V", "V", "V", "V", "V", "V", "V", "H", "H", "H", "H", "H", "H", "H", "H", "H", "H", "H", "V", "V", "V", "V", "V", "V", "V", "V", "V", "V", "V", "V", "V", "V", "V", "V", "V", "V", "V", "V", "V", "V", "H", "H", "H", "H", "H", "H", "H", "H", "H", "H", "H"], "cartesian_positions_angstrom": [[5.77, 6.114, -15.624], [3.921, 7.976, -15.613], [6.425, 8.902, -15.602], [2.704, 2.429, -15.595], [4.553, 0.586, -15.59], [0.842, 4.282, -15.598], [5.151, 3.357, -15.59], [1.454, 7.047, -15.591], [0.24, 1.506, -15.575], [3.307, 5.204, -15.585], [2.097, 9.819, -15.576], [6.045, 7.44, -13.62], [0.456, 2.887, -13.553], [4.289, 9.333, -13.543], [3.039, 3.809, -13.524], [3.546, 6.561, -13.522], [6.726, 0.127, -13.483], [2.379, 1.162, -13.475], [1.151, 5.542, -13.432], [4.868, 1.922, -13.417], [5.397, 4.796, -13.42], [1.759, 8.439, -13.354], [3.346, 8.155, -12.644], [6.673, 8.492, -11.537], [1.687, 3.42, -11.443], [5.101, 6.519, -11.426], [1.744, 0.015, -11.413], [5.009, 0.24, -11.403], [5.074, 3.382, -11.397], [1.74, 6.712, -11.377], [0.011, 3.386, -10.192], [3.371, 3.395, -10.182], [6.765, 0.043, -10.171], [3.41, 6.74, -10.168], [0.006, 6.727, -10.161], [3.382, 0.028, -10.131], [3.411, 8.456, -9.009], [0.01, 1.714, -8.972], [3.386, 5.067, -8.967], [3.362, 1.715, -8.962], [0.019, 5.056, -8.957], [6.747, 8.465, -8.912], [1.722, 8.459, -7.792], [5.07, 1.704, -7.787], [5.079, 5.071, -7.779], [1.69, 1.702, -7.765], [1.704, 5.075, -7.768], [5.05, 8.463, -7.756], [1.697, 0.002, -6.584], [1.699, 6.769, -6.581], [5.071, 0.013, -6.579], [5.082, 3.386, -6.578], [5.074, 6.762, -6.575], [1.69, 3.388, -6.569], [3.383, 0.005, -5.381], [3.386, 3.384, -5.381], [3.385, 6.768, -5.379], [0.0, -0.001, -5.388], [-0.001, 3.387, -5.377], [0.002, 6.772, -5.385], [3.385, 1.694, -4.186], [3.385, 5.076, -4.186], [3.386, 8.464, -4.188], [0.001, 1.692, -4.188], [0.001, 5.08, -4.186], [0.0, 8.463, -4.189], [5.077, 8.461, -2.992], [5.077, 1.692, -2.992], [5.077, 5.077, -2.992], [1.692, 8.461, -2.992], [1.692, 1.692, -2.992], [1.692, 5.077, -2.992], [5.077, 0.0, -1.795], [5.077, 3.384, -1.795], [5.077, 6.769, -1.795], [1.692, 0.0, -1.795], [1.692, 3.384, -1.795], [1.692, 6.769, -1.795], [0.0, 6.769, -0.598], [0.0, 0.0, -0.598], [0.0, 3.384, -0.598], [3.384, 6.769, -0.598], [3.384, 0.0, -0.598], [3.384, 3.384, -0.598], [0.0, 8.461, 0.598], [0.0, 1.692, 0.598], [0.0, 5.077, 0.598], [3.384, 8.461, 0.598], [3.384, 1.692, 0.598], [3.384, 5.077, 0.598], [1.692, 5.077, 1.795], [1.692, 8.461, 1.795], [1.692, 1.692, 1.795], [5.077, 5.077, 1.795], [5.077, 8.461, 1.795], [5.077, 1.692, 1.795], [1.692, 6.769, 2.992], [1.692, 0.0, 2.992], [1.692, 3.384, 2.992], [5.077, 6.769, 2.992], [5.077, 0.0, 2.992], [5.077, 3.384, 2.992], [3.382, 3.39, 4.189], [3.384, 6.766, 4.185], [3.386, -0.002, 4.191], [0.002, 3.384, 4.184], [-0.0, 6.761, 4.186], [-0.003, -0.003, 4.189], [3.388, 5.084, 5.388], [3.383, 8.454, 5.384], [3.377, 1.696, 5.38], [0.0, 5.07, 5.382], [0.005, 8.452, 5.379], [-0.002, 1.696, 5.38], [1.69, 5.085, 6.576], [5.07, 1.725, 6.573], [5.082, 8.42, 6.576], [1.685, 1.699, 6.581], [5.084, 5.066, 6.588], [1.69, 8.447, 6.585], [5.076, 0.001, 7.684], [1.684, 3.395, 7.754], [1.688, 10.149, 7.78], [1.692, 6.769, 7.787], [5.103, 6.742, 7.801], [5.062, 3.394, 7.814], [0.013, 3.425, 8.938], [3.411, 6.718, 8.944], [3.339, 10.079, 8.964], [3.344, 3.415, 8.994], [0.045, 0.011, 9.013], [0.013, 6.756, 9.028], [0.077, 1.767, 10.179], [3.396, 8.326, 10.184], [3.183, 5.077, 10.194], [4.998, 0.1, 10.206], [0.092, 5.071, 10.232], [6.76, 8.455, 10.304], [3.288, 1.875, 10.378], [5.131, 3.279, 11.426], [1.442, 6.761, 11.504], [1.963, 9.775, 11.535], [5.338, 1.688, 12.17], [4.866, 8.863, 12.195], [2.124, 8.165, 12.271], [1.234, 2.518, 12.305], [4.203, 6.166, 12.284], [1.722, 5.25, 12.319], [0.444, 9.987, 12.372], [3.602, 3.544, 12.39], [6.641, 7.052, 12.41], [6.073, 4.366, 12.445], [2.896, 0.71, 12.527], [4.569, 0.293, 12.898], [3.713, 7.727, 12.932], [6.019, 1.425, 13.765], [1.393, 3.924, 14.52], [5.69, 3.017, 14.549], [3.21, 2.099, 14.55], [1.983, 6.68, 14.516], [6.32, 5.767, 14.52], [3.848, 4.853, 14.496], [2.561, 9.444, 14.554], [0.114, 8.539, 14.485], [4.459, 7.601, 14.528], [0.802, 1.161, 14.544], [5.035, 0.196, 14.582], [0.062, 4.158, 15.704], [4.405, 3.337, 15.73], [1.924, 2.387, 15.736], [0.706, 6.971, 15.726], [4.997, 6.103, 15.688], [2.534, 5.116, 15.694], [1.305, 9.768, 15.75], [5.595, 8.838, 15.706], [3.155, 7.851, 15.721], [6.328, 1.406, 15.844], [3.785, 0.498, 15.782], [3.086, 3.554, 16.923], [0.63, 2.631, 16.949], [4.94, 1.712, 16.941], [3.706, 6.319, 16.912], [1.25, 5.402, 16.924], [5.556, 4.48, 16.922], [4.32, 9.086, 16.936], [1.849, 8.169, 16.909], [6.16, 7.243, 16.912], [2.47, 0.782, 16.948], [6.771, 10.007, 16.938], [0.875, 4.026, 19.044], [5.185, 3.095, 19.04], [2.723, 2.177, 19.048], [1.49, 6.789, 19.024], [5.794, 5.869, 19.028], [3.338, 4.946, 19.041], [2.108, 9.559, 19.036], [6.419, 8.636, 19.036], [3.95, 7.716, 19.032], [0.27, 1.255, 19.059], [4.574, 0.33, 19.043], [6.33, 4.312, 20.222], [3.898, 3.402, 20.238], [1.426, 2.442, 20.246], [0.22, 7.097, 20.237], [4.479, 6.117, 20.22], [2.026, 5.232, 20.22], [0.841, 9.811, 20.255], [5.102, 8.903, 20.213], [2.631, 7.991, 20.216], [5.718, 1.537, 20.218], [3.269, 0.621, 20.229]]}, "structure_relaxed_in_r2scan": {"lattice_angstrom": [[6.769, 0.0, 0.0], [0.0, 10.154, 0.0], [-0.179, 1.281, 36.994]], "species": ["V", "V", "V", "V", "V", "V", "V", "V", "V", "V", "V", "V", "V", "V", "V", "V", "V", "V", "V", "V", "V", "V", "H", "V", "As", "As", "As", "As", "As", "As", "B", "B", "B", "B", "B", "B", "As", "As", "As", "As", "As", "As", "B", "B", "B", "B", "B", "B", "As", "As", "As", "As", "As", "As", "B", "B", "B", "B", "B", "B", "As", "As", "As", "As", "As", "As", "B", "B", "B", "B", "B", "B", "As", "As", "As", "As", "As", "As", "B", "B", "B", "B", "B", "B", "As", "As", "As", "As", "As", "As", "B", "B", "B", "B", "B", "B", "As", "As", "As", "As", "As", "As", "B", "B", "B", "B", "B", "B", "As", "As", "As", "As", "As", "As", "B", "B", "B", "B", "B", "B", "As", "As", "As", "As", "As", "As", "B", "B", "B", "B", "B", "B", "As", "As", "As", "V", "As", "As", "As", "H", "H", "H", "V", "V", "V", "V", "V", "V", "V", "V", "V", "V", "V", "H", "H", "H", "V", "V", "V", "V", "V", "V", "V", "V", "V", "V", "V", "H", "H", "H", "H", "H", "H", "H", "H", "H", "H", "H", "V", "V", "V", "V", "V", "V", "V", "V", "V", "V", "V", "V", "V", "V", "V", "V", "V", "V", "V", "V", "V", "V", "H", "H", "H", "H", "H", "H", "H", "H", "H", "H", "H"], "cartesian_positions_angstrom": [[5.795, 6.086, -15.622], [3.94, 7.93, -15.627], [6.445, 8.874, -15.617], [2.734, 2.405, -15.58], [4.573, 0.543, -15.593], [0.855, 4.233, -15.587], [5.181, 3.328, -15.603], [1.458, 7.014, -15.605], [0.251, 1.487, -15.566], [3.319, 5.164, -15.601], [2.121, 9.795, -15.589], [6.052, 7.41, -13.632], [0.488, 2.846, -13.482], [4.289, 9.297, -13.536], [3.06, 3.741, -13.488], [3.536, 6.542, -13.568], [6.708, 0.094, -13.507], [2.406, 1.116, -13.526], [1.153, 5.496, -13.458], [4.883, 1.883, -13.463], [5.389, 4.769, -13.458], [1.731, 8.405, -13.379], [3.304, 8.112, -12.663], [6.628, 8.496, -11.526], [1.673, 3.508, -11.401], [5.124, 6.465, -11.465], [1.765, -0.031, -11.462], [4.993, 0.269, -11.429], [5.044, 3.364, -11.434], [1.736, 6.697, -11.408], [-0.018, 3.396, -10.21], [3.364, 3.415, -10.19], [6.759, 0.042, -10.176], [3.422, 6.74, -10.208], [0.002, 6.762, -10.152], [3.376, 0.035, -10.149], [3.418, 8.456, -9.021], [0.008, 1.718, -8.997], [3.388, 5.086, -8.975], [3.353, 1.722, -8.979], [-0.001, 5.073, -8.977], [6.748, 8.481, -8.911], [1.725, 8.462, -7.797], [5.068, 1.706, -7.8], [5.076, 5.086, -7.776], [1.683, 1.706, -7.773], [1.694, 5.08, -7.78], [5.052, 8.469, -7.755], [1.699, 0.004, -6.591], [1.695, 6.773, -6.587], [5.065, 0.016, -6.585], [5.08, 3.389, -6.588], [5.072, 6.772, -6.574], [1.687, 3.392, -6.578], [3.382, 0.01, -5.382], [3.385, 3.387, -5.388], [3.382, 6.77, -5.381], [-0.001, 0.002, -5.394], [-0.002, 3.389, -5.382], [0.001, 6.775, -5.386], [3.383, 1.697, -4.188], [3.384, 5.078, -4.188], [3.384, 8.465, -4.189], [0.001, 1.693, -4.192], [-0.0, 5.08, -4.189], [-0.0, 8.465, -4.191], [5.077, 8.461, -2.992], [5.077, 1.692, -2.992], [5.077, 5.077, -2.992], [1.692, 8.461, -2.992], [1.692, 1.692, -2.992], [1.692, 5.077, -2.992], [5.077, 0.0, -1.795], [5.077, 3.384, -1.795], [5.077, 6.769, -1.795], [1.692, 0.0, -1.795], [1.692, 3.384, -1.795], [1.692, 6.769, -1.795], [0.0, 6.769, -0.598], [0.0, 0.0, -0.598], [0.0, 3.384, -0.598], [3.384, 6.769, -0.598], [3.384, 0.0, -0.598], [3.384, 3.384, -0.598], [0.0, 8.461, 0.598], [0.0, 1.692, 0.598], [0.0, 5.077, 0.598], [3.384, 8.461, 0.598], [3.384, 1.692, 0.598], [3.384, 5.077, 0.598], [1.692, 5.077, 1.795], [1.692, 8.461, 1.795], [1.692, 1.692, 1.795], [5.077, 5.077, 1.795], [5.077, 8.461, 1.795], [5.077, 1.692, 1.795], [1.692, 6.769, 2.992], [1.692, 0.0, 2.992], [1.692, 3.384, 2.992], [5.077, 6.769, 2.992], [5.077, 0.0, 2.992], [5.077, 3.384, 2.992], [3.382, 3.389, 4.194], [3.384, 6.768, 4.188], [3.388, -0.004, 4.193], [0.004, 3.382, 4.185], [0.003, 6.76, 4.188], [-0.003, -0.005, 4.192], [3.385, 5.086, 5.392], [3.393, 8.453, 5.392], [3.377, 1.691, 5.388], [0.001, 5.065, 5.385], [0.014, 8.448, 5.385], [-0.004, 1.693, 5.386], [1.688, 5.082, 6.585], [5.068, 1.718, 6.583], [5.098, 8.417, 6.585], [1.684, 1.69, 6.587], [5.083, 5.067, 6.585], [1.702, 8.451, 6.592], [5.092, -0.009, 7.704], [1.67, 3.383, 7.766], [1.696, 10.145, 7.806], [1.703, 6.773, 7.797], [5.117, 6.734, 7.811], [5.041, 3.396, 7.814], [-0.014, 3.433, 8.951], [3.427, 6.702, 8.966], [3.378, 10.082, 8.948], [3.323, 3.402, 9.004], [0.038, 0.028, 9.016], [0.032, 6.778, 9.042], [0.058, 1.785, 10.183], [3.408, 8.292, 10.212], [3.129, 5.061, 10.208], [4.963, 0.105, 10.246], [0.119, 5.078, 10.24], [6.759, 8.446, 10.353], [3.297, 1.931, 10.453], [5.154, 3.322, 11.457], [1.437, 6.741, 11.519], [1.914, 9.832, 11.513], [5.35, 1.713, 12.202], [4.826, 8.83, 12.261], [2.069, 8.203, 12.244], [1.23, 2.511, 12.301], [4.172, 6.174, 12.285], [1.722, 5.234, 12.367], [0.407, 9.988, 12.432], [3.638, 3.567, 12.425], [6.638, 7.012, 12.424], [6.089, 4.404, 12.503], [2.921, 0.682, 12.533], [4.606, 0.289, 12.891], [3.564, 7.71, 13.062], [6.045, 1.421, 13.761], [1.409, 3.919, 14.511], [5.71, 3.005, 14.552], [3.24, 2.084, 14.542], [1.998, 6.675, 14.498], [6.324, 5.771, 14.515], [3.864, 4.836, 14.499], [2.6, 9.436, 14.534], [0.136, 8.537, 14.498], [4.488, 7.583, 14.542], [0.817, 1.149, 14.536], [5.054, 0.188, 14.576], [0.1, 4.164, 15.724], [4.416, 3.32, 15.729], [1.953, 2.388, 15.732], [0.728, 6.982, 15.719], [5.02, 6.054, 15.718], [2.538, 5.115, 15.688], [1.308, 9.749, 15.712], [5.613, 8.809, 15.713], [3.133, 7.84, 15.672], [6.358, 1.445, 15.844], [3.817, 0.569, 15.777], [3.096, 3.568, 16.916], [0.643, 2.648, 16.929], [4.948, 1.722, 16.922], [3.701, 6.334, 16.899], [1.244, 5.412, 16.906], [5.558, 4.495, 16.899], [4.316, 9.102, 16.917], [1.852, 8.177, 16.888], [6.161, 7.258, 16.894], [2.475, 0.79, 16.923], [6.78, 10.024, 16.913], [0.859, 4.052, 19.027], [5.17, 3.117, 19.022], [2.706, 2.2, 19.024], [1.46, 6.81, 18.996], [5.766, 5.889, 19.002], [3.315, 4.968, 19.012], [2.085, 9.579, 19.002], [6.395, 8.66, 19.005], [3.922, 7.741, 18.997], [0.257, 1.283, 19.028], [4.551, 0.354, 19.013], [6.311, 4.314, 20.211], [3.864, 3.4, 20.221], [1.404, 2.484, 20.237], [0.192, 7.11, 20.226], [4.461, 6.147, 20.214], [1.995, 5.268, 20.204], [0.808, 9.852, 20.221], [5.086, 8.954, 20.192], [2.607, 7.996, 20.208], [5.7, 1.571, 20.203], [3.241, 0.646, 20.204]]}}], "notes_on_the_results": {"notes": ["in cells 1, 2 and 3 the two interfaces together are rich in the semiconductor's anions, as the search could choose among a face's endings and add atoms; a real contact with fewer to draw on could have another barrier", "the search could add or remove atoms at the chemical potentials given, as if from a reservoir, and the interface energy includes what that gained; had the two crystals been their only source, with pure elements left over, the same cells would give 1.26 J/m², or less if those elements reacted in turn"]}, "run_times": ["structure search with the learned potential PET-MAD, 3 runs (163 to 214 atoms): 514 to 1,002 s each on 16 vCPUs (AMD EPYC, Intel Xeon).", "r²SCAN relaxation in our DFT code, 2 runs (163 to 211 atoms): 287 to 411 s each on 16 vCPUs (AMD EPYC, Intel Xeon).", "r²SCAN single point in our DFT code (163 atoms): 977 s on 16 vCPUs (AMD EPYC).", "r²SCAN single point in our DFT code (211 atoms): 233 s on 60 vCPUs (Intel Xeon).", "structure search with the learned potential PET-MAD (210 atoms): 1,217 s on 16 vCPUs (Intel Xeon).", "r²SCAN relaxation of a contact's cell in our DFT code (210 atoms): 554 s on 16 vCPUs (Intel Xeon).", "r²SCAN single point of a contact's cell in our DFT code (210 atoms): 269 s on 32 vCPUs (Intel Xeon).", "r²SCAN single point of the bulk semiconductor in our DFT code (2 atoms): 5 s on 16 vCPUs (AMD EPYC).", "r²SCAN single points of the bulk references in our DFT code, 5 runs (1 to 12 atoms): 3 to 7 s each on 8 vCPUs (AMD EPYC, Intel Xeon).", "r²SCAN single points of the bulk references in our DFT code (2 atoms): 4 s on 16 vCPUs (AMD EPYC)."]}